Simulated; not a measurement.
{"formula": "Lu2O3", "space_group": "P-3m1", "property": "band gap under pressure", "method": {"name": "r²SCAN, from cells of slightly less and more volume with the shape and atoms relaxed, at 0 K", "program": "dft", "known_error": "In our tests of r²SCAN on nine mostly stiff crystals without moments, the gap's dE/d ln V was on average 1.0 eV from the measured one and its dE/dP 7 meV per GPa, though a soft crystal's error per GPa can be many times that."}, "notes": ["The remaining notes are on the crystal's structure and ground state.", "The gap in r²SCAN is typically 20 to 30% too narrow, by our tests."], "caution": "The crystal's structure or ground state is in some doubt; see the notes after the results.", "structure": {"cell": {"a": 3.566, "c": 5.756}, "sites": [["Lu", "2d", "1/3", "2/3", 0.2494], ["O", "1a", 0, 0, 0], ["O", "2d", "1/3", "2/3", 0.6461]], "relaxed_in": "r²SCAN", "starting_structure": "a calculated one from the Materials Project"}, "values": {"gap_slope_with_pressure_meV_per_GPa": 34.4, "gap_slope_with_log_volume_eV": -5.58, "least_direct_gap_slope_with_log_volume_eV": -5.58, "hydrostatic_bulk_modulus_GPa": 162}, "measured": ["Measured on Lu2O3 (Ia-3): bulk modulus 139 GPa (293 K).", "Measured on Lu2O3 (Ia-3): bulk modulus 161 GPa (powder, sonic resonance)."], "ground_state": {"method": "r²SCAN", "program": "dft", "energy_above_hull_meV_per_atom": 81, "band_gap_eV": 4.52, "magnetic_order": "none"}, "notes_on_the_results": {"notes": ["With 2% less and more volume (steps of 0.02 in ln V), and the shape and atoms relaxed, the pressure changes by +3.37 and −3.11 GPa, which is a bulk modulus of 162 GPa. Each 1% of volume changes a by 0.23% and c by 0.53%.", "The r²SCAN gap changes by +112 meV when squeezed and by −111 meV when stretched, so dE/d ln V is −5.58 eV and dE/dP is 34.4 meV per GPa.", "The gap stays direct, so the least direct gap has nearly the same slope.", "The remaining notes are on the crystal's structure and ground state.", "The crystal lies 81 meV per atom above another structure of this formula, a measured one (COD 1537844) in space group Ia-3."]}, "run_times": {"this_property": ["r²SCAN relaxation in a fixed cell, 5 runs (5 atoms, 756 k-points): from 9 s (2 steps) to 17 s (4 steps) on 4 vCPUs, summing to 59 s.", "r²SCAN single point with band energies, 3 runs (5 atoms, 196 k-points, bands at 63 k-points): 5 to 6 s each on 4 vCPUs (AMD EPYC), summing to 16 s.", "Together these used 5.0 vCPU-minutes."]}}